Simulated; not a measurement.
{"about": "The threshold displacement energy is the least kinetic energy that one atom of a crystal has to be given for a defect to be left behind. It decides which ions and electrons damage the crystal in plasma etching, ion implantation and electron microscopy, and it depends strongly on the direction of the kick.", "case": "Mo, bonded to 6 S, in MoS2 (2H structure), kicked in one direction (random direction 6, along [−1 0.73 0.27 −0.02], 55° from pointing at a bonded neighbour)", "series": ["Displacing Mo, bonded to 6 S, in MoS2 (2H structure), as the kick's direction (indexed in hexagonal axes) changes", "Displacing an atom A, bonded to 6 X, in crystals AX2 of the 2H structure, with the kick's direction fixed (random direction 6, along [−1 0.73 0.27 −0.02], 55° from pointing at a bonded neighbour), as the crystal changes"], "method": "Born–Oppenheimer molecular dynamics in r²SCAN, in VASP (plane waves to 300 eV, the PAW files Mo_pv, S, the Γ point alone, no spin, and Gaussian smearing of 0.1 eV), in a cell of 150 atoms at the lattice constants of r²SCAN+rVV10. One atom of the relaxed crystal is given the kick, and our own velocity Verlet integrator moves the atoms on VASP's forces. Friction on the half of the atoms that lie farthest from the kick stands in for the rest of the crystal. A trajectory ends once every atom is back on a site of its own element, though not necessarily its first one, or once the damage has stopped changing. What is left is then relaxed, and counts as damage if an atom is still out of place and the cell lies over 0.5 eV above the perfect one. The kick is raised in strides of 20%, or more while no atom gets far, and the first stride that leaves damage is halved. Where an atom first went over 1.8 bonds and came back, at under two thirds of the threshold, the kicks 9.5% on either side are tried too. This is the bulk crystal, in which the next layer stops an atom that would leave a monolayer.", "limits": "The nuclei are classical and start at rest, with no thermal or zero-point motion, which would blur the threshold. The electrons stay in their lowest state without spin, so excited states and doping play no part. The cell as a whole is neutral, though a vacancy and an interstitial in it can take opposite charges. Damage counts as lasting if it's still there at the end, however small the barrier to its healing, so much of it may not survive at room temperature. A stronger kick doesn't always leave more damage, and a narrow window of damage can be missed between the kicks that were tried, or below them.", "tests_of_the_method": "The cell's size, the friction and the rules for ending a trajectory were tested without DFT, on 180 thresholds in eight classical models of Si, diamond, SiC, GaN, CdTe, quartz and MgO, against longer runs in cells of about 4,000 atoms with no friction, and with the damage relaxed in both. Of the thresholds for any damage, 60% were the same and 86% within 20%, but 8% differed by over a factor of 1.5, and those for a vacancy and an interstitial did about as well. In the same models a search in steps of 9.5% found a lower window of damage in a tenth of the cases, a median 30% lower. The PAW files' errors at short range are from two free atoms' energy in r²SCAN, in VASP at 400 eV, less that with all electrons, in PySCF. Of 24 relaxed vacancy–interstitial pairs that were drawn at random (in Al2O3, AlN, GaAs, Ge, MgO, Si3N4, SiC, SiGe, SiO2), and run for 0.5 ps at about 250 K, 24 lasted. ", "lab_check": "In crystals of this sort these thresholds haven't been checked against measurements. In oxides, the same method's least thresholds for O came out 60% and 72% under two measured ones.", "crystal_in_r²SCAN": {"name": "MoS2 (2H structure)", "axes_in_which_directions_are_indexed_Å": {"a": [3.173, 0.0, 0.0], "b": [-1.587, 2.748, 0.0], "c": [0.0, 0.0, 12.435]}, "volume_per_atom_Å³": 18.07, "masses_Da": {"Mo": 95.95, "S": 32.06}, "shortest_distance_between_the_supercell's_images_Å": 15.0, "the_struck_atom's_bonds_Å": {"S": [2.4, 2.4, 2.4, 2.4, 2.4, 2.4]}, "note": "The cell, and so its axes and volume, are r²SCAN+rVV10's.", "the_struck_atom's_Bader_charge": 1.22, "mean_Bader_charges": {"Mo": 1.22, "S": -0.61}}, "direction": {"name": "random direction 6, along [−1 0.73 0.27 −0.02], 55° from pointing at a bonded neighbour", "unit_vector": [-0.965, 0.258, -0.052], "atoms_near_its_line": [{"element": "S", "ahead_Å": 0.39, "aside_Å": 2.37}, {"element": "S", "ahead_Å": 0.55, "aside_Å": 2.34}, {"element": "S", "ahead_Å": 1.21, "aside_Å": 2.07}, {"element": "S", "ahead_Å": 1.37, "aside_Å": 1.97}, {"element": "Mo", "ahead_Å": 2.24, "aside_Å": 2.25}, {"element": "Mo", "ahead_Å": 3.06, "aside_Å": 0.84}, {"element": "S", "ahead_Å": 3.45, "aside_Å": 1.98}, {"element": "S", "ahead_Å": 3.61, "aside_Å": 1.66}]}, "threshold_displacement_energy_in_r²SCAN": {"for_any_lasting_damage": {"eV": 41.0, "between_eV": [39.1, 42.8]}, "for_a_vacancy_and_an_interstitial": {"eV": 41.0, "between_eV": [39.1, 42.8]}, "about": "Each is the middle of the two kicks that it lies between. The second needs an empty site: one that is left over when as many sites as possible are each given an atom of their own, within 0.8 of their shortest bond, or 0.65 for an atom of another element that has a nearer site. The second is usually sought up to three times the first, or 153 eV. The first also counts switched bonds and swapped atoms, if they cost over 0.5 eV. Either counts damage among any of the crystal's elements, and not only the struck one."}, "kicks_tried_in_r²SCAN": [{"kick_eV": 6.91, "outcome": "no damage: the crystal healed", "farthest_move_of_the_struck_atom_Å": 0.87, "most_kinetic_energy_of_another_atom_eV": 0.5, "fs": 50, "steps": 13, "drift_in_energy_as_percent_of_the_kick": 0.2}, {"kick_eV": 11.9, "outcome": "no damage: the crystal healed", "farthest_move_of_the_struck_atom_Å": 1.6, "most_kinetic_energy_of_another_atom_eV": 1.9, "fs": 241, "steps": 54, "drift_in_energy_as_percent_of_the_kick": -0.4}, {"kick_eV": 14.3, "outcome": "no damage: the crystal healed", "farthest_move_of_the_struck_atom_Å": 1.72, "most_kinetic_energy_of_another_atom_eV": 2.3, "fs": 244, "steps": 59, "drift_in_energy_as_percent_of_the_kick": -0.2}, {"kick_eV": 17.2, "outcome": "no damage: the crystal healed", "farthest_move_of_the_struck_atom_Å": 1.83, "most_kinetic_energy_of_another_atom_eV": 3.5, "fs": 231, "steps": 60, "drift_in_energy_as_percent_of_the_kick": -0.4}, {"kick_eV": 20.6, "outcome": "no damage: the crystal healed", "farthest_move_of_the_struck_atom_Å": 1.95, "most_kinetic_energy_of_another_atom_eV": 5.0, "fs": 228, "steps": 63, "drift_in_energy_as_percent_of_the_kick": -0.3}, {"kick_eV": 24.8, "outcome": "no damage: the crystal healed", "farthest_move_of_the_struck_atom_Å": 2.1, "most_kinetic_energy_of_another_atom_eV": 6.7, "fs": 233, "steps": 68, "drift_in_energy_as_percent_of_the_kick": -0.3}, {"kick_eV": 29.7, "outcome": "no damage: the crystal healed", "farthest_move_of_the_struck_atom_Å": 2.29, "most_kinetic_energy_of_another_atom_eV": 8.6, "fs": 267, "steps": 78, "drift_in_energy_as_percent_of_the_kick": -0.2}, {"kick_eV": 35.7, "outcome": "no damage: the crystal healed", "farthest_move_of_the_struck_atom_Å": 2.7, "most_kinetic_energy_of_another_atom_eV": 10.6, "fs": 414, "steps": 122, "drift_in_energy_as_percent_of_the_kick": -0.5}, {"kick_eV": 39.1, "outcome": "no damage: the crystal healed", "farthest_move_of_the_struck_atom_Å": 3.0, "most_kinetic_energy_of_another_atom_eV": 11.6, "fs": 837, "steps": 212, "drift_in_energy_as_percent_of_the_kick": -0.5}, {"kick_eV": 42.8, "outcome": "damage (empty sites: 1 Mo; atoms between sites or sharing one: 1 Mo)", "farthest_move_of_the_struck_atom_Å": 4.25, "most_kinetic_energy_of_another_atom_eV": 12.6, "stored_energy_eV": 9.2, "fs": 1338, "steps": 307, "drift_in_energy_as_percent_of_the_kick": -1.1}], "course_of_the_weakest_damaging_kick_in_r²SCAN": {"kick_eV": 42.8, "columns": ["fs", "the struck atom's distance from its site, Å", "its kinetic energy, eV", "the cell's potential energy, eV"], "rows": [[6.13, 0.56, 39.23, 3.53], [10.0, 0.89, 35.01, 7.46], [14.1, 1.23, 30.93, 10.75], [20.09, 1.67, 22.6, 16.54], [29.91, 2.19, 9.34, 19.86], [46.35, 2.67, 2.82, 22.01], [69.3, 3.08, 1.41, 29.5], [102.54, 3.37, 0.41, 32.03], [150.75, 2.93, 0.08, 27.58], [226.68, 2.51, 1.67, 27.3], [341.88, 3.27, 0.35, 27.05], [509.46, 4.0, 0.69, 24.58], [763.85, 3.07, 0.32, 20.27], [1147.28, 3.21, 0.02, 16.79]], "highest_potential_energy": {"eV": 32.65, "as_percent_of_the_kick": 76, "fs": 93.5, "the_struck_atom's_distance_from_its_site_Å": 3.35}, "most_kinetic_energy_of_another_atom": {"element": "Mo", "eV": 12.62, "fs": 37.0}, "closest_approaches_Å": {"Mo–Mo": 1.66, "Mo–S": 1.83, "S–S": 1.79}, "error_of_the_PAW_files_for_two_free_atoms_that_close_as_percent_of_the_kick": {"Mo–Mo": -1.8, "Mo–S": -0.1, "S–S": -0.2}}, "what_it_leaves_in_r²SCAN": {"kick_eV": 42.8, "the_struck_atom_ends": "on another site of its own element, 3.2 Å from its start", "empty_sites": [{"element": "Mo", "from_the_struck_atom's_site_Å": 0.0}], "atoms_out_of_place": 1, "those_atoms": [{"atom": "another Mo (number 60)", "moved_Å": 3.14, "nearest_site": "S", "from_that_site_Å": 1.79, "from_the_nearest_empty_site_or_its_periodic_image_Å": 4.19, "neighbours_Å": [["S", 2.29], ["S", 2.36], ["S", 2.36], ["S", 2.54], ["S", 2.54], ["S", 3.01], ["Mo", 3.04], ["Mo", 3.05]]}], "atoms_that_took_a_like_atom's_site": 1, "stored_energy_eV": 9.2, "stored_as_percent_of_the_kick": 22}, "energies_by_method": {"about": "Single points in VASP, without spin, on the r²SCAN structures from the kick of 42.8 eV, each less the perfect cell's energy in the same method. They show how far the methods agree on the energies behind the threshold, and aren't thresholds themselves.", "potential_energy_of_its_highest_frame": {"r²SCAN": {"eV": 32.65}, "PBEsol": {"eV": 30.76, "percent_over_r²SCAN": -5.8}, "RPBE": {"eV": 31.2, "percent_over_r²SCAN": -4.4}, "HSE06": {"eV": 34.13, "percent_over_r²SCAN": 4.5}, "with_other_settings": {"r²SCAN on four k-points": {"eV": 32.72, "percent_over_r²SCAN": 0.2}}, "the_methods_agree_on_its_sign": true}, "energy_stored_in_the_relaxed_damage": {"r²SCAN": {"eV": 9.2}, "PBEsol": {"eV": 8.89, "percent_over_r²SCAN": -3.4}, "RPBE": {"eV": 8.94, "percent_over_r²SCAN": -2.8}, "HSE06": {"eV": 9.83, "percent_over_r²SCAN": 6.8}, "with_other_settings": {"r²SCAN on four k-points": {"eV": 9.21, "percent_over_r²SCAN": 0.0}}, "the_methods_agree_on_its_sign": true}, "spin": "In r²SCAN, from parallel moments on the atoms around the damage, spin lowers its energy by 0.29 eV (3%), with a net moment of 1.8 μB."}, "projectiles_from_r²SCAN's_threshold_for_any_damage": {"about": "The least energy with which each could hand a free atom of this element 41.0 eV, in one head-on collision. These aren't a real ion's thresholds: it loses energy on its way in and pushes on several atoms at once, but in a compound can hand on more by way of another element's atom.", "ions_eV": {"H": 996.0, "He": 267.0, "B": 113.0, "F": 74.3, "Ar": 49.4, "As": 41.6, "Xe": 42.0}, "electron_keV": 936.0}, "structures": {"about": "Lengths are in Å, positions are Cartesian, and atoms are counted from 0.", "primitive_cell": {"symbols": ["Mo", "Mo", "S", "S", "S", "S"], "cell": [[3.1732, 0.0, 0.0], [-1.5866, 2.7481, 0.0], [0.0, 0.0, 12.4355]], "positions": [[0.0, 1.832, 3.1089], [1.5866, 0.916, 9.3266], [0.0, 1.832, 7.7709], [1.5866, 0.916, 4.6646], [1.5866, 0.916, 1.5531], [0.0, 1.832, 10.8823]]}, "struck_atom_of_the_primitive_cell": 0, "supercell_in_primitive_vectors": [[3, 2, -1], [2, 3, 1], [5, 0, 0]], "struck_atom_of_the_supercell": {"number": 0, "starts_at": [0.0, 1.832, 3.109]}, "supercell_after_the_kick_of_42.8_eV": {"symbols": ["Mo", "Mo", "S", "S", "S", "S", "Mo", "Mo", "S", "S", "S", "S", "Mo", "Mo", "S", "S", "S", "S", "Mo", "Mo", "S", "S", "S", "S", "Mo", "Mo", "S", "S", "S", "S", "Mo", "Mo", "S", "S", "S", "S", "Mo", "Mo", "S", "S", "S", "S", "Mo", "Mo", "S", "S", "S", "S", "Mo", "Mo", "S", "S", "S", "S", "Mo", "Mo", "S", "S", "S", "S", "Mo", "Mo", "S", "S", "S", "S", "Mo", "Mo", "S", "S", "S", "S", "Mo", "Mo", "S", "S", "S", "S", "Mo", "Mo", "S", "S", "S", "S", "Mo", "Mo", "S", "S", "S", "S", "Mo", "Mo", "S", "S", "S", "S", "Mo", "Mo", "S", "S", "S", "S", "Mo", "Mo", "S", "S", "S", "S", "Mo", "Mo", "S", "S", "S", "S", "Mo", "Mo", "S", "S", "S", "S", "Mo", "Mo", "S", "S", "S", "S", "Mo", "Mo", "S", "S", "S", "S", "Mo", "Mo", "S", "S", "S", "S", "Mo", "Mo", "S", "S", "S", "S", "Mo", "Mo", "S", "S", "S", "S"], "cell": [[6.3464, 5.4961, -12.4355], [1.5866, 8.2442, 12.4355], [15.8659, 0.0, 0.0]], "positions": [[-3.19, 1.75, 3.18], [1.6, 0.92, 9.34], [0.01, 1.84, 7.8], [1.71, 0.82, 4.75], [1.58, 0.87, 1.63], [0.04, 1.85, 10.91], [3.15, 1.72, 3.13], [4.77, 0.92, 9.33], [3.18, 1.84, 7.78], [4.78, 0.87, 4.66], [4.75, 0.88, 1.56], [3.19, 1.83, 10.89], [1.48, 4.62, 3.13], [3.18, 3.67, 9.34], [1.6, 4.58, 7.78], [3.08, 3.61, 4.64], [3.06, 3.6, 1.6], [1.6, 4.59, 10.89], [6.33, 1.81, 3.11], [7.94, 0.92, 9.33], [6.35, 1.83, 7.78], [7.9, 0.89, 4.65], [7.92, 0.92, 1.55], [6.36, 1.83, 10.88], [4.7, 4.54, 3.11], [6.35, 3.67, 9.33], [4.76, 4.58, 7.78], [6.29, 3.64, 4.66], [6.3, 3.65, 1.56], [4.77, 4.59, 10.89], [3.15, 7.33, 3.11], [4.76, 6.42, 9.33], [3.18, 7.33, 7.78], [4.71, 6.37, 4.66], [4.72, 6.38, 1.56], [3.18, 7.34, 10.88], [9.49, 1.84, 3.13], [11.11, 0.91, 9.33], [9.53, 1.83, 7.77], [11.07, 0.81, 4.67], [11.09, 0.92, 1.55], [9.52, 1.84, 10.88], [7.89, 4.56, 3.12], [9.53, 3.66, 9.32], [7.94, 4.58, 7.77], [9.48, 3.66, 4.68], [9.49, 3.65, 1.57], [7.95, 4.59, 10.87], [6.31, 7.3, 3.12], [7.94, 6.42, 9.32], [6.35, 7.33, 7.77], [7.9, 6.39, 4.67], [7.9, 6.39, 1.57], [6.36, 7.34, 10.87], [4.75, 10.05, 3.13], [6.35, 9.17, 9.32], [4.76, 10.08, 7.77], [6.32, 9.13, 4.68], [6.32, 9.15, 1.57], [4.76, 10.08, 10.88], [13.07, 0.22, 5.78], [14.32, 0.94, 9.38], [12.75, 1.77, 7.76], [14.67, 1.14, 4.42], [14.19, 0.86, 1.54], [12.69, 1.85, 10.88], [11.08, 4.55, 3.13], [12.71, 3.67, 9.3], [11.11, 4.58, 7.76], [12.69, 3.66, 4.69], [12.7, 3.62, 1.62], [11.12, 4.58, 10.86], [9.49, 7.31, 3.12], [11.11, 6.41, 9.31], [9.52, 7.33, 7.76], [11.08, 6.4, 4.67], [11.08, 6.38, 1.57], [9.53, 7.33, 10.86], [7.89, 10.06, 3.14], [9.52, 9.16, 9.31], [7.94, 10.08, 7.76], [9.49, 9.14, 4.67], [9.47, 9.15, 1.57], [7.94, 10.09, 10.86], [6.27, 12.84, 3.18], [7.95, 11.91, 9.3], [6.32, 12.9, 7.76], [7.93, 11.9, 4.69], [7.9, 11.94, 1.63], [6.36, 12.81, 10.88], [14.25, 4.62, 3.15], [15.88, 3.67, 9.34], [14.3, 4.59, 7.76], [15.84, 3.81, 4.74], [15.82, 3.68, 1.62], [14.28, 4.59, 10.87], [12.66, 7.33, 3.11], [14.29, 6.42, 9.32], [12.7, 7.33, 7.76], [14.25, 6.45, 4.67], [14.25, 6.41, 1.57], [12.69, 7.33, 10.87], [11.09, 10.05, 3.11], [12.7, 9.16, 9.32], [11.11, 10.08, 7.76], [12.68, 9.15, 4.66], [12.66, 9.14, 1.55], [11.11, 10.07, 10.87], [9.53, 12.78, 3.15], [11.11, 11.91, 9.32], [9.54, 12.84, 7.77], [11.12, 11.86, 4.67], [11.09, 11.88, 1.57], [9.52, 12.81, 10.87], [15.84, 7.34, 3.1], [17.46, 6.42, 9.33], [15.88, 7.33, 7.77], [17.43, 6.45, 4.66], [17.42, 6.43, 1.56], [15.87, 7.33, 10.88], [14.26, 10.06, 3.09], [15.87, 9.16, 9.33], [14.28, 10.08, 7.77], [15.84, 9.17, 4.65], [15.84, 9.15, 1.53], [14.28, 10.08, 10.88], [12.69, 12.79, 3.11], [14.28, 11.91, 9.32], [12.7, 12.83, 7.77], [14.27, 11.88, 4.65], [14.25, 11.89, 1.54], [12.7, 12.82, 10.88], [17.42, 10.07, 3.09], [19.04, 9.17, 9.33], [17.45, 10.07, 7.77], [19.0, 9.15, 4.65], [19.04, 9.15, 1.55], [17.45, 10.08, 10.88], [15.84, 12.8, 3.09], [17.45, 11.91, 9.32], [15.87, 12.83, 7.77], [17.41, 11.88, 4.63], [17.4, 11.88, 1.51], [15.87, 12.82, 10.88], [18.97, 12.78, 3.04], [20.62, 11.91, 9.33], [19.05, 12.83, 7.77], [20.51, 11.94, 4.67], [20.62, 11.89, 1.55], [19.04, 12.82, 10.88]]}}, "run_times": ["r²SCAN+rVV10 relaxation of the crystal's own cell in VASP (6 atoms): 153 s on 16 vCPUs (AMD EPYC).", "r²SCAN relaxation in VASP (150 atoms): 508 s on 32 vCPUs (AMD EPYC).", "a leg of a r²SCAN trajectory in VASP, 16 runs (150 atoms): 761 to 3,661 s each on 32 vCPUs (AMD EPYC).", "r²SCAN relaxation after a trajectory, in VASP (150 atoms): 1,080 s on 32 vCPUs (AMD EPYC).", "single points in VASP (r²SCAN, PBEsol, RPBE), 3 runs (150 atoms): 270 to 420 s each on 32 vCPUs (AMD EPYC, Intel Xeon).", "single point in VASP (r²SCAN), 4 runs (150 atoms): 537 to 1,322 s each on 32 vCPUs (AMD EPYC, Intel Xeon).", "single points in VASP (r²SCAN, HSE06), 3 runs (150 atoms): 2,572 to 3,429 s each on 32 vCPUs (AMD EPYC, Intel Xeon).", "r²SCAN single point in VASP, with Bader's charges by critic2 (150 atoms): 210 s on 32 vCPUs (AMD EPYC)."]}